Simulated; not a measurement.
{"formula": "Mn4Nb2O9", "space_group": "P-3c1", "property": "relaxed structure and ground state", "method": {"name": "r²SCAN+U (U = 1.7 eV on Mn)", "program": "dft", "in_general": "The crystal is relaxed with density functional theory in a plane-wave PAW code, using r²SCAN+U, with spin. That is r²SCAN, a meta-GGA functional, with Dudarev's U of 1.4 eV on Ti, 1 eV on V, 1 eV on Cr, 1.7 eV on Mn, 2.5 eV on Fe, 2.3 eV on Co, 2.4 eV on Ni, 2.7 eV on Mo and 3 eV on W. DFT starts from a learned potential's guess (PET-MAD or PET-OMat) where that lies near the starting structure, and from the starting structure too where the guess goes far. A few collinear magnetic orders are tried wherever a moment survives, and the relaxation keeps the starting symmetry unless such an order, or an order of the orbitals, lowers it. All this is at 0 K, for perfectly ordered crystals, without zero-point energy, spin–orbit coupling or long-range dispersion forces. Each U acts on the metal's d orbitals, made orthogonal to its neighbours' orbitals. Shinagawa et al. fitted the values to oxides' enthalpies and cathodes' voltages (2026, arXiv:2611.35542), and we refitted V's and Fe's to measured enthalpies, since theirs act on other orbitals and are too strong on these. With a U the d electrons can settle in several states, so the DFT code searches for the lowest within the cell. Where its orbitals have less symmetry than the crystal, the atoms are free to follow. Bonding puts some charge into orbitals that are formally empty, most often under 0.4 of an electron for each orbital and spin, but up to about 0.75 in those that point at the anions around trivalent or tetravalent Mn or Ni. So a d shell's printed occupations add up to more than its ion's count, by about 0.3 for a divalent ion in an oxide, 1 for a trivalent one, 2 for a tetravalent one, and 2 to 4.5 where it is formally empty.", "caveats": ["The reference energies of O₂, F₂, Cl₂ and each metal with a U, and most values of U, were fitted to measured formation enthalpies, which may have included this crystal's."]}, "values": {"volume_Å3_per_atom": 11.7, "density_g_per_cm3": 5.2, "formation_energy_eV_per_atom": -2.533, "band_gap_eV": 2.57, "least_direct_gap_eV": 2.57, "magnetic_order": "antiferromagnetic", "net_spin_moment_μB_per_formula_unit": 0.0, "largest_atomic_spin_moment_μB": 4.2}, "structure": {"cell": {"a": 5.321, "c": 14.316}, "sites": [["Mn", "4d", "1/3", "2/3", 0.0182], ["Mn", "4d", "1/3", "2/3", 0.3022], ["Nb", "4c", 0, 0, 0.1423], ["O", "6f", 0.2782, 0, 0.25], ["O", "12g", 0.0271, 0.336, 0.9142]], "relaxed_in": "r²SCAN+U (U = 1.7 eV on Mn)", "starting_structure": "a measured one from the Crystallography Open Database", "before_relaxation": {"space_group": "P-3c1", "cell": {"a": 5.329, "c": 14.315}, "sites": [["Mn", "4d", "1/3", "2/3", 0.019], ["Mn", "4d", "1/3", "2/3", 0.3034], ["Nb", "4c", 0, 0, 0.1426], ["O", "6f", 0.276, 0, 0.25], ["O", "12g", 0.028, 0.336, 0.914]]}}, "measured": ["Measured at an unlisted temperature: a = 5.329 Å and c = 14.315 Å (Rohweder and Müller-Buschbaum, Journal of the Less Common Metals, 1988; COD 2002395). The relaxed volume is 0.3% smaller. In the measured cell, the relaxed fractional coordinates put every atom within 0.02 Å of its measured place."], "notes_on_the_results": {"notes": ["Relaxed Mn₄Nb₂O₉: space group P-3c1, 30 atoms in the primitive cell, 11.70 Å³ per atom, 5.20 g/cm³", "Neighbours: Mn1 has 6 O (3 at 2.14 and 3 at 2.26 Å) [MnO₆ octahedron, angles 81 to 101°]. Mn2 has 6 O (3 at 2.08 and 3 at 2.34 Å) [MnO₆ octahedron, uneven bonds, angles 78 to 108°]. Nb has 6 O (3 at 1.90 and 3 at 2.14 Å) [NbO₆ octahedron, uneven bonds, angles 74 to 103°]. O1 has 2 Mn at 2.08 Å and 2 Nb at 2.14 Å. O2 has 1 Nb at 1.90 Å and 3 Mn (1 at 2.14, 1 at 2.26 and 1 at 2.34 Å). The shortest Nb–Nb distance is 3.08 Å, Mn–Mn 3.09 Å and Mn–Nb 3.17 Å.", "Formation energy: −2.533 eV per atom, from Mn's fitted energy, bcc Nb (space group Im-3m) and O₂'s fitted energy.", "Magnetism: antiferromagnetic, with no net moment. Spins are parallel out to 3.09 Å, and opposed in all of the Mn1–Mn1 pairs at 3.12 Å and in all of the Mn2–Mn2 pairs at 3.42 Å. The spins form alternating (100) layers, 1.5 to 3.1 Å apart. The moments within atomic spheres, whose radii are about 0.4 of each atom's shortest bond and so grow with it, are Mn1 ±4.20, Mn2 ±4.12 μB.", "This is the lowest state found from 52 collinear starts. On the structure relaxed from parallel spins, rougher runs with fewer k-points give the states these energies in meV per Mn, by the share of pairs that are opposed: this order (none of Mn1–Mn2 at 3.09 Å, all of Mn1–Mn1 at 3.13 Å and all of Mn2–Mn2 at 6.41 Å), −41; half of Mn1–Mn2 at 3.09 Å, all of Mn1–Mn1 at 3.13 Å and all of Mn2–Mn2 at 6.41 Å, −37; half of Mn1–Mn2 at 3.09 Å, all of Mn1–Mn1 at 3.13 Å and none of Mn2–Mn2 at 6.41 Å, −37; all of Mn1–Mn2 at 3.09 Å, all of Mn1–Mn1 at 3.13 Å and all of Mn2–Mn2 at 6.41 Å, −34; parallel, 0. With each relaxed and with the full k-points, this state lies 42 meV per Mn below parallel spins. The list leaves out further states, from −34 up.", "Occupations of the d shells' natural orbitals, out of 1 for each spin, with U = 1.7 eV on Mn: Mn1, majority 1.00 × 2, 0.99, 0.98 × 2 and minority 0.09 × 2, 0.03 × 3; Mn2, majority 0.99 × 5 and minority 0.09 × 2, 0.04 × 2, 0.03.", "Band gap (r²SCAN+U): 2.57 eV, direct, at Γ."]}, "run_times": {"this_calculation": ["The learned potential PET-OMat, first guess at the structure, which DFT may not use (30 atoms): 15 s on 4 vCPUs (Intel Xeon).", "r²SCAN+U single point, 11 runs (30 atoms, 36 k-points, spin-polarised): from 10 s to 35 s (both of those: light settings) on 4 vCPUs, summing to 3.0 min.", "r²SCAN+U single point, 44 runs (spin-polarised): from 5 s (30 atoms, 36 k-points, light settings) to 27 s (60 atoms, 18 k-points, light settings) on 16 vCPUs, summing to 8.8 min.", "r²SCAN+U relaxation, 2 runs (30 atoms, 36 k-points, spin-polarised): 12 s (7 steps) and 17 s (6 steps) on 16 vCPUs (AMD EPYC).", "r²SCAN+U single point with band energies, 2 runs (30 atoms, 144 k-points, spin-polarised): 22 s (bands at 4 k-points) and 47 s (bands at 48 k-points) on 16 vCPUs (AMD EPYC).", "Together these used 3.0 vCPU-hours."]}}